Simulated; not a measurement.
{"film": "amorphous In–Ga–Zn oxide (In:Ga:Zn = 1:3:2)", "defect": "an oxygen vacancy", "series": "Oxygen vacancies in amorphous In–Ga–Zn oxide (In:Ga:Zn = 1:3:2), from site to site", "method": "Plane-wave PAW DFT in our DFT code, at the one k-point (¼, ¼, ¼) and at the film's own fixed lattice. r²SCAN found the structures, with the middle of a smooth cutoff at 330 eV in the searches and then at 540 eV. HSE06, DD-PBE0 and HISS are single points at those structures, at 510 eV. DD-PBE0 has 1/ε∞ = 0.294 of exact exchange, by the film's calculated ε∞, and HISS is a double range-separated hybrid. An even number of electrons was relaxed without spin, and then tested for a lower magnetic state in r²SCAN, but in the hybrids only at saddles with a narrow gap. \"HSE06, relaxed\" is no single point, but has each structure converged again in HSE06. At each charge DFT relaxed starting structures about the site, and for a full shell that stayed there a learned potential proposed more. The lowest form at the site was taken, which needn't be the lowest in the cell. Where hops were searched, it then settled, step by step, into any lower minimum that it reaches with its electrons kept, either over less than 0.2 eV or, if that minimum is no hop away, by a way no higher than its lowest hop. Values are for the settled form unless they say otherwise. A vacancy lies at that O site of the perfect film which is left over when all O are matched to those by the least movement, so it can move while trapped electrons stay on some of the same metals. An ionised one often settles at another site, and its main level then includes that move. Annealing, which wasn't done, would let an ionised one find lower sites and the glass close up further about it, and so raise its levels. A formation energy has the Fermi level at the conduction edge, counts O from ½O₂ and H from ½H₂ at rest, and has Kumagai and Oba's correction for a charge's images. A level (q/q′) is the Fermi level at which those charges tie. Levels are counted from the same method's conduction edge in the perfect cell, with its atoms at rest, so a negative one is in the gap and a positive one in the band. That edge is at Γ, from a 2×2×2 mesh. Electrons that spread over more than a quarter of the atoms are the band's, and give no value. Atoms' shares and charges, lengths and harmonic wavenumbers are r²SCAN's. A free energy adds the ideal gas and three modes for each atom that comes or goes, and no other change in the film's vibrations or edges. To see whether the glass itself had relaxed, each full shell's form was undone, with any missing O put back in the best of up to 25 holes. A form one hop away wasn't, and may include such a gain. It's the end of one of the lowest few hops, and others may end lower. In, Ga and Zn count as bonded to O within 2.65, 2.35 and 2.5 Å, and to H within 2.45, 2.2 and 2.25. A bond to O is broken or made if it passes that by 0.15 Å on both sides. Coordinates are in Å from the O, the vacant site, the H or the middle of two H.", "film's_making": "The film is modelled by 8 cubic, periodic and stoichiometric cells of 168 atoms, with no surface and no hydrogen of their own. A learned potential cooled each from a melt, at 10 K/ps from 1,900 to 700 K, at no pressure. r²SCAN relaxed the cells to zero pressure, though a cube keeps a shear stress of about 1 GPa, and aged them: it put a vacancy (neutral, and +2) or a proton at each O, or a hydride beside each metal atom, relaxed, undid that and relaxed again, and kept any form that was over 0.04 eV lower with no O–O or metal–metal bond. A wider search can still find lower ones. A sputtered or ALD film isn't made so, and its structure may differ.", "known_errors": "At 34 sites r²SCAN's search was repeated with twice the effort and another seed. Of their 60 forms, 49 kept their energy within 0.05 eV. Seven came out lower, by up to 0.4 eV (about 30% of r²SCAN's gap), and four higher, by up to 0.75. Forms in five compositions were relaxed again in cells eight times as large, in r²SCAN at the lower cutoff and with no new search. Some bare vacancies then gave their electrons to the band, and fell by 0.4 to 1.5 eV (30% of r²SCAN's gap or more), so the small cell can hold forms that a film wouldn't. They were all three neutral ones whose filled level lay within 0.3 eV of the conduction edge, three of 13 from there to 0.7, and seven of nine at +1 within 0.6, but none of 13 deeper forms. With electrons kept at the defect, 39 levels moved by 0.05 eV (root mean square; 4% of that gap), and 81 formation energies by 0.06, but 20 others, in which more than five atoms move over 0.5 Å, by 0.18 (15%). At the same structures, 16 r²SCAN levels differed in VASP by 0.04 eV, and 40 formation energies by 0.07 (root mean squares; 3 and 5% of the gap). From each method's conduction edge, 29 levels lay on average 0.57 eV higher in r²SCAN than in the RPA with G₀W₀'s edge, and 0.40 higher in HSE06 (19 and 14% of G₀W₀'s gap). DD-PBE0's and HISS's differed from the RPA's by 2 and 5% of it (root mean squares), though their gaps are 17% wider. Where the ionised vacancy barely stays at its site, how far it settles depends on the search. ", "lab_check": "We found no measured thermodynamic level or formation energy of this defect in an amorphous film, so those and their trends with composition are unchecked. In crystalline ZnO, each method makes the vacancy deep, with no stable +1 charge, as is observed. Its filled level's depth there was 32% (1.0 eV) less than its absorption peak's energy in HSE06, which misses our bar of 0.8 eV, and 9 to 11% less in DD-PBE0 and HISS. With no bar set, 53 neutral vacancies' filled levels in amorphous InGaZnO₄ were compared with the mean optical depths of states in two sorts of transistor, which were put down to vacancies only by comparison with DFT. On average HSE06's were 17 and 31% too shallow, DD-PBE0's 36 and 13% too deep, and HISS's within 15%. HSE06's gap of amorphous InGaZnO₄ is 21% under measured ones, and DD-PBE0's and HISS's are 8 to 9% over.", "cell": {"atoms": "In12 Ga36 Zn24 O96", "side_Å": 12.93, "film's_density_g/cm³": 5.48}, "site": "cell 7, site 104 (Ga2Zn), an O that was chosen at random, apart from its cell's others", "that_O_in_the_perfect_film": {"its_metals_(and_how_many_O_each_has)": "Ga at 1.84 Å (4 O), Ga at 1.85 Å (4 O), Zn at 1.99 Å (4 O)", "Bader_charge_e": -1.32, "electron's_potential_energy_over_the_mean_at_O_eV": -0.17, "atoms_within_3.5_Å_xyz": "O 0.00 0.00 0.00; Ga 0.80 0.99 -1.33; Ga 1.46 -0.87 0.72; Zn -1.82 -0.38 0.73; O 1.95 0.00 2.22; O -0.51 2.04 -2.11; O 1.11 -2.67 0.74; O 2.88 -0.64 -0.42; O -2.87 0.65 -0.58; O -1.70 0.78 2.40; O 1.30 -0.06 -2.76; O 2.25 1.94 -0.72; Ga -1.06 2.42 1.84; Ga -2.19 2.18 -1.32"}, "cell's_gap_eV": {"r²SCAN": 1.64, "HSE06": 2.83, "DD-PBE0": 3.98, "HISS": 3.75, "HSE06, relaxed": 2.88}, "calculated_static_permittivity_in_the_correction": 11.3, "charges": [{"charge": "+2", "starting_structures": "29, of which 9 went to another place or bonding", "has_settled_at_another_O_site": {"its_metals_(and_how_many_O_each_has)": "Ga at 1.80 Å (4 O), Ga at 1.82 Å (4 O)", "Bader_charge_e": -1.3, "electron's_potential_energy_over_the_mean_at_O_eV": 0.41}, "from_the_chosen_site_Å": 5.07, "film's_change": {"furthest_move": "O by 2.13 Å", "move_over_0.5_Å": "16 O, 4 Zn, 4 Ga and 1 In", "bonds_broken": "2 In–O, 1 Ga–O and 6 Zn–O", "bonds_made": "4 In–O, 5 Ga–O and 6 Zn–O"}, "atoms_within_3.5_Å_xyz": "O 1.35 -0.74 -0.09; Ga -0.27 -1.17 -1.01; O -1.60 -1.54 0.13; O -0.68 -0.16 -2.53; O -2.09 1.32 0.89; Ga 1.71 -1.36 1.65; Zn -1.19 2.53 -0.31; Ga 2.89 -0.31 -1.09; O 0.31 -2.36 2.21; O 1.72 0.07 2.88; O 0.22 2.85 -1.78; O 0.01 -2.65 -2.10", "formation_energy_eV": {"r²SCAN": 3.6, "HSE06": 4.17, "DD-PBE0": 5.25, "HISS": 5.47, "HSE06, relaxed": 4.22}, "of_which_the_images'_correction_in_r²SCAN_eV": 0.41, "a_lower_form_one_hop_away": {"hop": "the vacancy moves", "barrier_in_r²SCAN_eV": 2.14, "formation_energy_eV": {"r²SCAN": 3.42, "HSE06": 3.74, "DD-PBE0": 4.76, "HISS": 4.83, "HSE06, relaxed": 3.81}}, "formation_energy_at_the_chosen_site,_before_it_settles_eV": {"r²SCAN": 4.08, "HSE06": 4.66, "DD-PBE0": 5.7, "HISS": 5.87, "HSE06, relaxed": 4.73}}, {"charge": "+1", "starting_structures": "4, of which 1 gave electrons to the conduction band", "trapped_electrons": {"of_the_highest_filled_level": "Ga with 3 O has 44% (and gains 0.56 e)"}, "film's_change": {"furthest_move": "Ga by 1.25 Å", "move_over_0.5_Å": "2 Ga, 1 Zn and 1 O", "bonds_broken": "1 Ga–O", "bonds_made": "2 In–O, 2 Ga–O and 1 Zn–O"}, "trapped_electrons'_Kohn–Sham_level_eV": {"r²SCAN": -0.75, "HSE06": -1.29, "DD-PBE0": -2.29, "HISS": -1.86, "HSE06, relaxed": -1.34}, "formation_energy_eV": {"r²SCAN": 5.0, "HSE06": 5.21, "DD-PBE0": 5.76, "HISS": 6.0, "HSE06, relaxed": 5.24}, "of_which_the_images'_correction_in_r²SCAN_eV": 0.12}, {"charge": "0", "starting_structures": "26", "trapped_electrons": {"of_the_highest_filled_level": "Ga with 3 O has 20% (and gains 0.65 e), Ga with 3 O has 17% (and gains 0.57 e)", "closest_of_those_metals": "Ga–Ga at 2.39 Å, against 2.85 in the perfect film"}, "film's_change": {"furthest_move": "Zn by 0.83 Å", "move_over_0.5_Å": "1 Zn", "bonds_broken": "1 Ga–O", "bonds_made": "2 In–O and 1 Zn–O"}, "atoms_within_3.5_Å_xyz": "Ga 1.45 -0.73 0.48; Ga 0.82 0.82 -1.23; O 1.85 0.05 2.07; O -0.49 1.89 -2.00; Zn -2.53 -0.34 1.18; O 1.13 -2.56 0.68; O -2.96 0.61 -0.41; O -1.63 0.77 2.50; O 1.40 -0.05 -2.80; O 2.33 1.93 -0.85; Ga -2.20 2.05 -1.22; Ga -1.05 2.42 1.90; O 3.21 -0.71 -0.33", "trapped_electrons'_Kohn–Sham_level_eV": {"r²SCAN": -1.58, "HSE06": -2.36, "DD-PBE0": -3.41, "HISS": -3.04, "HSE06, relaxed": -2.36}, "formation_energy_eV": {"r²SCAN": 3.79, "HSE06": 3.69, "DD-PBE0": 3.75, "HISS": 4.03, "HSE06, relaxed": 3.69}}], "level_(+2/0)_from_the_conduction_edge_eV": {"r²SCAN": 0.09, "HSE06": -0.24, "DD-PBE0": -0.75, "HISS": -0.72, "HSE06, relaxed": -0.27}, "that_level_with_the_lower_forms_one_hop_away_eV": {"r²SCAN": 0.19, "HSE06": -0.03, "DD-PBE0": -0.51, "HISS": -0.4, "HSE06, relaxed": -0.06}, "stable_charge_at_the_conduction_edge,_before_any_hop": {"r²SCAN": "+2", "HSE06": "0", "DD-PBE0": "0", "HISS": "0", "HSE06, relaxed": "0"}, "those_methods_agree_on_it": false, "levels_with_every_charge_at_the_chosen_site_eV": {"(+2/0)": {"r²SCAN": -0.15, "HSE06": -0.48, "DD-PBE0": -0.98, "HISS": -0.92, "HSE06, relaxed": -0.52}, "(+2/+1)": {"r²SCAN": 0.91, "HSE06": 0.56, "DD-PBE0": 0.06, "HISS": 0.14, "HSE06, relaxed": 0.51}, "(+1/0)": {"r²SCAN": -1.21, "HSE06": -1.52, "DD-PBE0": -2.01, "HISS": -1.98, "HSE06, relaxed": -1.56}}, "correlation_energy_U_there,_the_second_electron's_level_less_the_first's_eV": {"r²SCAN": -2.12, "HSE06": -2.08, "DD-PBE0": -2.07, "HISS": -2.11, "HSE06, relaxed": -2.07}, "notes": ["At charge +2, the film doesn't go back once the defect is undone, but in r²SCAN stays 0.56 eV over where it began."], "note_on_the_runs": "A run of rough relaxations has up to four, with the time of all and the steps of the longest.", "run_times": ["rough r²SCAN relaxations of a search, in our DFT code, 39 runs (167 to 168 atoms): 85 to 609 s each on 8 vCPUs (AMD EPYC, Intel Xeon).", "relaxations with a learned potential, and not DFT, 2 runs (167 atoms): 4 to 5 s each on one shared H100.", "r²SCAN relaxation and single point, in our DFT code, 5 runs (167 to 168 atoms): 247 to 327 s each on 8 vCPUs (AMD EPYC).", "single points in HSE06, DD-PBE0, HISS, with the search for lower states, in our DFT code, 4 runs (167 to 168 atoms): 38 to 67 s each on one H200.", "HSE06 relaxation and single point, in our DFT code, 4 runs (167 to 168 atoms): 19 to 38 s each on one H200.", "rough r²SCAN relaxations of a search, in our DFT code, 2 runs (167 atoms): 224 to 343 s each on 4 vCPUs (AMD EPYC).", "single points in HSE06, DD-PBE0, HISS, with the search for lower states, in our DFT code (167 atoms): 135 s on one H100.", "HSE06 relaxation and single point, in our DFT code (167 atoms): 67 s on one H100.", "the molecule O₂ in each method, in our DFT code (2 atoms): 68 s on one H200.", "r²SCAN force constants by finite differences, in our DFT code (168 atoms): 239 s on 8 vCPUs (AMD EPYC).", "rough r²SCAN relaxations of a search, in our DFT code (168 atoms): 10 s on one H200.", "r²SCAN relaxation and single point, in our DFT code (168 atoms): 14 s on one H200.", "single points in r²SCAN, HSE06, DD-PBE0, HISS, with the search for lower states, in our DFT code (168 atoms): 137 s on one H200.", "single points in HSE06, with the search for lower states, in our DFT code (168 atoms): 41 s on one H200."]}